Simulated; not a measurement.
{"material": "amorphous Ge₂₅Si₆Te₄₁Se₂₈", "nominal_atomic_percent": {"Ge": 25.0, "Se": 28.0, "Si": 6.0, "Te": 41.0}, "how_its_cells_were_made": "A learned potential (a NEP) cooled 6 melts of about 100 atoms (starting temperature 1200 K) at 0.7 K/ps, under 0.3 GPa, and another, PET-MAD, annealed them. VASP, in r²SCAN+rVV10 without spin, then relaxed each glass's atoms and volume at 0 K. The melts were cooled under a load, which was chosen to bring six trial glasses near their measured densities. So fast a quench leaves more disorder than a real glass has, and the composition may really crystallise or unmix.", "cell": "Number 5 of 6. One cell's values scatter about the glass's.", "atoms_in_the_cell": {"Ge": 25, "Se": 28, "Si": 6, "Te": 41}, "structure": {"method": "A learned potential's quench, last relaxed in r²SCAN+rVV10 by our DFT code.", "cubic_cell_side_angstrom": 14.807, "positions_angstrom": {"Ge": [[6.95, 5.05, 12.36], [14.68, 2.93, 9.06], [0.09, 0.58, 5.79], [9.53, 5.31, 14.74], [5.05, 11.91, 2.31], [6.47, 3.63, 3.41], [11.5, 11.59, 14.05], [9.28, 12.99, 11.33], [4.58, 13.35, 0.38], [2.78, 0.77, 8.68], [8.89, 10.35, 8.8], [4.33, 2.54, 9.65], [12.46, 12.12, 3.91], [11.62, 5.16, 3.29], [8.14, 12.49, 0.09], [4.28, 6.8, 2.04], [6.34, 6.66, 4.96], [7.32, 0.73, 9.68], [2.01, 2.5, 13.04], [13.25, 9.44, 1.45], [11.49, 2.45, 6.32], [0.6, 8.2, 7.28], [1.55, 4.82, 8.91], [1.59, 11.83, 8.65], [5.21, 0.7, 3.11]], "Se": [[7.66, 4.55, 5.22], [6.22, 7.44, 7.28], [14.45, 8.68, 3.41], [8.18, 8.19, 4.37], [13.9, 2.81, 6.75], [9.46, 5.48, 2.3], [5.79, 1.67, 11.32], [0.77, 6.4, 5.75], [6.57, 14.04, 14.07], [2.23, 5.57, 2.36], [2.38, 1.16, 6.38], [3.87, 3.48, 14.37], [11.01, 8.66, 11.69], [11.1, 10.16, 4.29], [12.22, 2.56, 0.59], [11.59, 5.57, 13.61], [9.86, 8.44, 7.75], [3.75, 0.55, 1.24], [6.13, 5.31, 1.69], [7.24, 13.2, 10.09], [8.83, 5.58, 10.74], [4.44, 2.67, 4.2], [0.73, 0.87, 9.92], [7.51, 10.97, 6.96], [13.23, 9.13, 7.04], [11.73, 6.54, 5.27], [13.5, 5.8, 2.04], [8.93, 11.24, 12.98]], "Si": [[8.91, 7.64, 11.61], [12.67, 8.59, 4.86], [11.74, 7.84, 13.72], [2.59, 5.26, 0.12], [7.92, 8.75, 6.53], [13.97, 3.73, 1.18]], "Te": [[10.37, 13.66, 0.66], [14.16, 8.57, 13.97], [3.74, 13.21, 9.12], [13.0, 12.84, 11.96], [7.34, 10.76, 1.87], [7.91, 7.33, 13.95], [12.22, 5.54, 8.82], [10.61, 13.97, 4.21], [9.73, 0.48, 12.5], [2.83, 12.45, 13.51], [8.29, 3.24, 13.93], [0.76, 0.22, 14.6], [7.22, 9.18, 10.51], [10.9, 11.84, 9.64], [10.74, 8.8, 1.07], [0.37, 4.62, 13.8], [3.09, 9.13, 11.13], [0.52, 7.11, 9.69], [0.07, 0.14, 2.54], [14.78, 12.02, 5.1], [12.85, 3.64, 10.72], [9.68, 1.77, 10.02], [2.5, 10.0, 7.02], [4.23, 8.46, 4.04], [4.89, 10.9, 12.36], [2.86, 5.24, 6.69], [14.31, 13.24, 7.56], [3.11, 4.45, 10.96], [5.8, 3.73, 7.85], [6.4, 1.12, 7.25], [10.1, 4.22, 7.65], [10.82, 14.77, 6.87], [7.64, 1.47, 2.6], [2.96, 10.4, 2.46], [11.6, 2.57, 3.73], [0.92, 2.75, 2.76], [3.62, 7.51, 14.38], [0.84, 10.72, 10.95], [5.04, 13.34, 4.5], [13.13, 0.52, 13.3], [13.6, 12.02, 1.49]]}}, "density": {"method": "The volume that VASP's r²SCAN+rVV10 gave after the learned potential's quench.", "known_error": "It was about 4% under the measured density in 32 chalcogenide glasses and films.", "g_per_cm3": 4.82}, "thermal_conductivity": {"method": "Calculated by the harmonic theory of Allen and Feldman, in r²SCAN+rVV10 without spin, by our plane-wave PAW DFT code. That relaxed the cell's atoms again at its volume, to 0.003 eV/Å, and found its force constants by perturbation theory, at 300 eV and Γ. They were interpolated to 4×4×4 wavevectors, with the long-ranged forces of the Born charges. A mode's diffusivity sums its couplings to the others by the heat flux, and we gave that sum's delta function a Gaussian's standard deviation of 0.35 meV, which is four spacings of the lower half of the modes. The modes have Bose–Einstein statistics, and the structure is frozen at every temperature. Anharmonicity, the long free paths of sound waves, any electrons' heat and a film's interfaces are left out.", "known_error": "It usually reads low, and it failed its check on changes. For about 35 chalcogenide glasses and films at room temperature, it gave a median of about 0.75 of the measured value, and 0.6 to 1.15 for eight in ten. Most bulk selenides read about 0.7, as did Ge₂Sb₂Te₅, the best-measured film, while one laboratory's films and two Te-rich glasses mostly read high. It followed the changes among bulk Ge–Ga–Se glasses, but among like tellurides it did worse than assuming none. Other temperatures are unchecked, and many such glasses soften or crystallise below 600 K.", "at_300_k_w_per_m_k": 0.124, "along_x_y_and_z_at_300_k_w_per_m_k": [0.102, 0.147, 0.123], "by_temperature_w_per_m_k": {"100 K": 0.115, "150 K": 0.12, "200 K": 0.122, "250 K": 0.124, "300 K": 0.124, "400 K": 0.125, "500 K": 0.125, "600 K": 0.125}}, "dielectric_response": {"method": "Perturbation theory in r²SCAN+rVV10 by our DFT code, on one shifted k-point, with the ions' part from the harmonic modes at Γ. One soft mode can dominate that part in a cell.", "known_error": "These weren't checked against measurements, and defect levels in a quenched cell's gap can inflate them. In 99 chalcogenide cells the electronic constant was a median 6% above that of a method in VASP, and the static one 9%. In this cell, the program warned that the k-points may be too few for this response.", "electronic_dielectric_constant": 10.9, "static_dielectric_constant": 16.7, "mean_born_charges_e": {"Ge": 2.17, "Se": -1.71, "Si": 2.44, "Te": -0.51}}, "run_times": ["r²SCAN+rVV10 relaxation, perturbation theory with a field and Allen–Feldman sums in our DFT code (100 atoms): 1,303 s on 16 vCPUs (AMD EPYC)."]}